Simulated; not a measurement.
{"formula": "YPdSb", "space_group": "F-43m", "property": "point defect", "of": {"defect": "O on Sb's site"}, "method": {"name": "HSE06 supercell at one k-point, with the atoms held where r²SCAN left them after a search in PBEsol, and corrected for its size", "program": "VASP 6.6.1, with our DFT code for the band gap and the permittivities, our DFT code for the step to the valence-band top, and pydefect 0.10.1 for the correction", "known_error": "Twenty donors' levels were 0.13 eV from measured ones on average, but the eight deeper than 0.1 eV were 0.3 off and the worst 1.2. Any check of this hybrid's levels against measurement, here or in the notes, used r²SCAN's step from the supercell's highest filled level to the valence-band top. None was repeated with the hybrid's own step, which is used here. That step is calculated in our DFT code, and is taken to be the same in VASP."}, "notes": ["Charges from +1 to −1 were calculated, in a supercell of 48 atoms whose images lie 11.4 Å apart. There, at one mean-value k-point, away from Γ, VASP relaxed twelve defect structures with PBEsol, and then, with r²SCAN, the best at each charge that the defect held. A relaxation stops, often at its first step in the second functional, once it is predicted to gain under 4 meV more in the first or 8 meV in the second, and that gain is counted. One that runs out of steps may have up to 50 meV left. The size correction (after Kumagai and Oba) uses a static permittivity of 18.0.", "Only the nearest neighbours are listed, so longer bonds may be left out."], "caution": "Some of these results are doubtful; see the notes after them.", "values": {"host_band_gap_eV": 0.43, "stable_charges": [0, -1], "further_charges_may_be_stable": true, "transition_levels": [{"charges": "0/-1", "above_valence_band_eV": null, "below_conduction_band_eV": null}]}, "structure": {"cell": {"a": 6.575}, "sites": [["Y", "4a", 0, 0, 0], ["Pd", "4c", 0.25, 0.25, 0.25], ["Sb", "4b", 0.5, 0.5, 0.5]], "relaxed_in": "r²SCAN", "starting_structure": "a calculated one from the Materials Project"}, "ground_state": {"method": "r²SCAN", "program": "our DFT code", "energy_above_hull_meV_per_atom": 0, "magnetic_order": "none"}, "notes_on_the_results": {"notes": ["VASP then ran HSE06 on three of the defect's structures and on the perfect cell, with the atoms held. Those are the states that were stable in r²SCAN or might become so, and the hybrid hasn't tested any other charge. The valence-band top is the perfect cell's highest level, moved by HSE06's own step from its k-point to the true top, and the gap of 0.4 eV is HSE06's by our DFT code. These values leave out spin–orbit coupling, which narrows the ground state's gap by 0.08 eV. The step from the perfect cell's highest filled level to the valence-band top is 0.70 eV, by two HSE06 runs in our DFT code on r²SCAN's structures: the perfect supercell at its one k-point, and the crystal's own cell on a k-mesh. Having only one k-point shifts that level, usually downwards through the exact exchange, and counting the step from it cancels that error.", "A carrier that is widely spread in r²SCAN isn't shown to be localised in the hybrid. In so small a cell its exchange with itself and the size correction then make its level too deep, so that isn't settled.", "As the Fermi level rises through the gap, the defect's charge goes from 0 to −1. (0/−1) isn't settled, and came out 0.14 eV above the valence-band top and 0.29 eV below the conduction-band bottom. No positive state was found to be stable in the gap (though the crossing (+1/0) lies only 0.22 eV inside the valence band).", "Counting from the valence-band top, the study from r²SCAN's energies, in the same gap, has (0/−1) at 0.22 eV.", "At a charge of 0, with one unpaired electron and 62% of the atoms' spin on four Y and one Pd, it has 3 Y at 2.23 Å, where Sb had 4 Pd at 2.85 Å and 6 Y at 3.29 Å (of which 3 Y are now 4.41 Å away and 4 Pd are now 3.06 to 4.49 Å away), and lies 1.6 Å off the site. At a charge of −1, it has 3 Y at 2.20 Å, where Sb had 4 Pd at 2.85 Å and 6 Y at 3.29 Å (of which 3 Y are now 4.45 to 4.49 Å away and 4 Pd are now 3.08 to 4.55 Å away), and lies 1.7 Å off the site.", "This method has missed carriers that trap themselves on low-spin Co in its oxides, so it may miss one on Pd here, and a level near a band edge may in truth be deeper. At a charge of −1 the extra electrons spread widely from each of the search's usual starting structures that settled in PBEsol, whose conduction band lies too low. So four distorted starting structures were relaxed again at a k-point where that band lies 0.54 eV higher. None gave a settled structure with those electrons localised in the gap. A DX centre isn't ruled out.", "The remaining notes are on the crystal's structure and ground state.", "Without spin–orbit coupling, a narrow gap in r²SCAN of a compound of Sb, Te, Hg or Tl can be too wide as well as too narrow."]}, "run_times": {"this_property": ["Our DFT code, r²SCAN single point (3 atoms, 5×5×5 k-mesh): 2 s on 4 vCPUs (AMD EPYC 9R45).", "Our DFT code, HSE06 single point with band energies (3 atoms, 6×6×6 k-mesh, bands at 1 k-point): 12 s on 16 vCPUs (AMD EPYC).", "Our DFT code, r²SCAN single point with band energies (3 atoms, 7×7×7 k-mesh, bands at 4 k-points): 3 s on 4 vCPUs (AMD EPYC).", "Our DFT code, r²SCAN DFPT Γ-point phonons, permittivity and Born charges with their ground state (3 atoms, 7×7×7 k-mesh, further k-points of its own for the field's response): 26 s on 4 vCPUs (AMD EPYC).", "pydefect, finite-size charge corrections, 14 runs: 2 s each on 4 vCPUs, summing to 28 s.", "Our DFT code, HSE06 single point of the perfect supercell for the step to the valence-band top (48 atoms, 1 k-point): 38 s on 16 vCPUs (Intel Xeon).", "Our DFT code, HSE06 single point with band edges for the step to the valence-band top (3 atoms, 392 k-points): 23 s on 16 vCPUs (Intel Xeon).", "Its runs, timed or not, include those on the perfect crystal, and the semilocal search for the defect's structures."]}}